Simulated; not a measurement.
{"formula": "LiCrZrS4", "space_group": "Imma", "property": "refractive index and optical absorption", "method": {"name": "r²SCAN by independent particles, moved to HSE06's gap, without excitons, local fields, phonons or spin–orbit coupling", "program": "dft", "known_error": "We have no test on magnets, and in our tests on 54 other crystals with direct gaps over 1.2 eV, it missed the refractive index measured below the gap by 3% on average."}, "notes": ["In a magnet one shift for all transitions is crude, and those within an ion's own shell, which colour many such crystals, are missing.", "HSE06 can open a false gap in a magnetic chalcogenide, pnictide or intermetallic compound of V, Cr, Fe, Co or Ni that is really a metal, or make a real gap far too wide: in one of our tests three times the measured one.", "The onsets share the error of HSE06's gap. In our tests on 44 magnetic insulators of 3d metals, HSE06 missed the measured gap, mostly an edge of absorption, by 0.7 eV on average, and was usually too wide.", "The remaining notes are on the crystal's structure and ground state.", "r²SCAN can choose the wrong magnetic order, or give one to a crystal that really has none."], "caution": "Some of these results are doubtful; see the notes after them.", "values": {"refractive_index_at_long_wavelengths": 2.72, "electronic_permittivity": 7.37, "refractive_index_at_589_nm": 3.2, "refractive_index_at_589_nm_by_polarisation": {"along a": 3.16, "along b": 3.31, "along c": 3.12}, "birefringence_at_long_wavelengths": 0.062, "birefringence_at_589_nm": 0.195, "abbe_number": null, "onset_of_direct_absorption_at_1_per_μm_eV": 1.96, "onset_above_band_gap_eV": 0.05, "onset_of_direct_absorption_at_10_per_μm_eV": 2.49, "direct_absorption_at_589_nm_per_μm": 3.0, "efficiency_of_an_ideal_solar_cell_0.5_μm_thick_by_direct_absorption_percent": 22.8}, "structure": {"cell": {"a": 7.263, "b": 7.448, "c": 10.242}, "sites": [["Li", "4e", 0, 0.25, 0.6342], ["Cr", "4c", 0.25, 0.25, 0.25], ["Zr", "4a", 0, 0, 0], ["S", "8h", 0, 0.0304, 0.2489], ["S", "8i", 0.2427, 0.25, 0.0106]], "relaxed_in": "r²SCAN", "starting_structure": "a calculated one, made by putting other elements into a structure from the Materials Project or the Crystallography Open Database and relaxing it with the learned potential PET-OMat"}, "ground_state": {"method": "r²SCAN", "program": "dft", "energy_above_hull_meV_per_atom": 11, "magnetic_order": "antiferromagnetic"}, "notes_on_the_results": {"notes": ["Every transition is moved up by 0.51 eV, which makes the least direct gap 1.91 eV, as in HSE06. That is also its band gap.", "The transition across r²SCAN's least direct gap is weak: its Kane energy 2|p|²/m is 0.26 eV, as a mean over polarisations (0.21 along a, 0.00 along b and 0.58 along c). That is summed over the 2 transitions within about 0.03 eV of the lowest. The first transition at that point whose mean Kane energy is 1 eV or more lies 0.91 eV higher.", "Some polarisation reaches 1 per μm at 1.95 eV, and at 2.09 eV all of them do, a spread of 0.14 eV. By axis, it is first reached at 2.09 eV along a, 1.95 eV along b and 1.96 eV along c.", "Up to 9 eV, the mean ε₂, smoothed by 0.1 eV, has peaks of 6.8 at 3.4 eV and 8.4 at 6.2 eV.", "Light of 589 nm lies above the direct gap, so the index there is the real part of a complex one, which we haven't tested and which can change fast with the wavelength. The mean index rises by 0.4684 from 656 to 486 nm, for an Abbe number of 4.7, which doesn't count, since the crystal absorbs at or near those wavelengths.", "Sunlight (AM1.5G) offers 16.8 mA/cm² above the band gap of 1.91 eV, of which a film 500 nm thick on a mirror, with no reflection at its front, absorbs 15.4. With only the radiative loss of a perfect absorber with that gap, a film's efficiency would be 22.8%.", "The remaining notes are on the crystal's structure and ground state.", "Without a U, the gap in r²SCAN of a compound with moments on an open d shell can be several times too narrow."]}, "run_times": {"this_property": ["HSE06 single point with band energies (28 atoms, 18 k-points, bands at 7 k-points, spin-polarised): 40 s on 16 vCPUs (AMD EPYC).", "r²SCAN single point with independent-particle optics (28 atoms, 72 k-points, 36-point k-mesh for the optics, 253 bands, k·p interpolation between the k-points, spin-polarised): 43 s on 16 vCPUs (AMD EPYC).", "r²SCAN single point with independent-particle optics (28 atoms, 72 k-points, 1 k-point for the optics, 79 empty bands, spin-polarised): 1.8 min on 16 vCPUs (Intel Xeon).", "Together these used 51 vCPU-minutes."]}}